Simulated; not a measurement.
{"formula": "KV3Sb5", "space_group": "P6/mmm", "property": "plasma frequency and Fermi velocity", "method": {"name": "r²SCAN+rVV10", "program": "The DFT code and BoltzTraP2 26.3.1", "known_error": "In our tests on 28 metals, its plasma frequencies missed the measured ones by 13% in the median and were mostly too high, most of all in the magnets Fe and FeSn, at 1.7 and 2.6 times the measured."}, "notes": ["BoltzTraP2 interpolated the bands from 406 irreducible k-points. The sums over the Fermi surface are at 300 K, without spin–orbit coupling, averaged over magnetic domains. The plasma frequency is Drude's, unscreened. All electrons are taken to have one mean free path λ, which isn't calculated. Correlations that make electrons heavier are left out.", "These are the figures of the magnetic order that is given, and can change much with that order.", "The remaining notes are on the crystal's structure and ground state.", "A non-collinear magnetic order, of which none was calculated, may be lower.", "r²SCAN+rVV10 can give a metal moments that are too large, or that the real one lacks, and can choose the wrong order."], "caution": "The crystal's structure or ground state is in some doubt; see the notes after the results.", "values": {"plasma_frequency_eV": 2.56, "rms_fermi_velocity_1e5_m_per_s": 4.49, "resistivity_times_mean_free_path_1e-16_ohm_m2": 35.0, "lowest_plasma_frequency_eV": 0.84, "highest_plasma_frequency_eV": 3.07, "resistivity_times_mean_free_path_along_best_axis_1e-16_ohm_m2": 24.3, "resistivity_times_mean_free_path_along_worst_axis_1e-16_ohm_m2": 282, "spin_polarisation_of_current_percent": 7}, "structure": {"cell": {"a": 5.446, "c": 9.036}, "sites": [["K", "1a", 0, 0, 0], ["V", "3g", 0.5, 0, 0.5], ["Sb", "1b", 0, 0, 0.5], ["Sb", "4h", "1/3", "2/3", 0.2465]], "relaxed_in": "r²SCAN+rVV10", "starting_structure": "a calculated one from the Open Quantum Materials Database"}, "ground_state": {"method": "r²SCAN+rVV10", "program": "dft", "energy_above_hull_meV_per_atom": 25, "magnetic_order": "ferrimagnetic", "kind_of_order_is_decided_in_this_method": false}, "notes_on_the_results": {"notes": ["The plasma frequency is 3.07 eV in the ab plane and 0.84 along c, with a root mean square of 2.56.", "The resistivity times λ is 24.3 × 10⁻¹⁶ Ω m² in the ab plane and 282 along c, with a harmonic mean of 35.0.", "The mean plasma frequency is 1.87 eV for the majority spin and 1.75 eV for the minority spin, which add in squares. In these sums the two spins have 0.20 and 0.12 states per eV and atom, with root-mean-square velocities of 4.13 and 5.03 × 10⁵ m/s. With one relaxation time, the current's spin polarisation is 7%, in favour of the majority spin.", "The remaining notes are on the crystal's structure and ground state.", "The magnetic order is undecided, since most of the net moment is that of V spins, alone or in chains or layers, on which the other spins' couplings largely cancel, and no order was obtained that differs only in that these alternate.", "In its magnetic order, a distortion strains the crystal by up to 0.5% and shifts atoms by up to 0.01 Å, which is averaged out in the structure that is given."]}, "run_times": {"this_property": ["r²SCAN+rVV10 single point with band energies, 5 runs (9 atoms, 384 k-points, spin-polarised): from 16 s (bands at 72 k-points) to 51 s (bands at 406 k-points) on 16 vCPUs (AMD EPYC), summing to 3.1 min.", "BoltzTraP2, band interpolation and Boltzmann transport, 3 runs (9 atoms): from 3 s (9 bands, 72 irreducible k-points) to 5 s (9 bands, 406 irreducible k-points) on 4 vCPUs (AMD EPYC), summing to 12 s.", "Together these used 50 vCPU-minutes."]}}